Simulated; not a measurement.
{"formula": "KTlSiF6", "space_group": "P312", "property": "spin–orbit splittings at the band edges", "method": {"name": "r²SCAN with spin–orbit coupling", "program": "dft", "known_error": "In our tests on 11 semiconductors with no atom heavier than tellurium, r²SCAN's split-off energies were typically 5% under the measured ones (in Carrier and Wei, arXiv:cond-mat/0403409), while its gaps are usually too narrow, and its spin splittings have had only one test against measurement (Sakano et al., arXiv:1205.3005)."}, "notes": ["The bands, and so the gap, were made self-consistent with spin–orbit coupling, with no atom moved.", "The remaining notes are on the crystal's structure and ground state.", "Without spin–orbit coupling, the gap in r²SCAN of a halide of Tl or Pb is typically about 10% too narrow.", "With spin–orbit coupling a gap in r²SCAN is usually too narrow, so it needn't be nearer the real one than the gap without."], "values": {"r²SCAN_gap_without_the_coupling_eV": 5.86, "r²SCAN_gap_with_the_coupling_eV": 5.51, "valence_top_at": "A", "conduction_bottom_at": "A", "valence_spin_splitting_meV": 0, "valence_spin_splitting_coefficient_α_eV_Å": "under 0.05", "conduction_spin_splitting_meV": 0, "conduction_spin_splitting_coefficient_α_eV_Å": "under 0.05"}, "structure": {"cell": {"a": 6.036, "c": 5.075}, "sites": [["K", "1a", 0, 0, 0], ["Tl", "1d", "1/3", "2/3", 0.5], ["Si", "1e", "2/3", "1/3", 0], ["F", "6l", 0.4367, 0.102, 0.8075]], "relaxed_in": "r²SCAN", "starting_structure": "a calculated one from the Alexandria database"}, "ground_state": {"method": "r²SCAN", "program": "dft", "energy_above_hull_meV_per_atom": 66, "magnetic_order": "none"}, "notes_on_the_results": {"notes": ["Without the coupling, neither edge is a threefold level that lies clear of the other bands, so no split-off energy is given.", "Spins at the valence edge: the band's two branches lie within 1 meV of each other. Near A they have no splitting that is linear in k, or one with a coefficient under 0.05 eV Å. The fit gives about 0.006, which is too small to be resolved here.", "Spins at the conduction edge: the band's two branches lie within 1 meV of each other. Near A they have no splitting that is linear in k, or one with a coefficient under 0.05 eV Å. The fit gives about 0.044, which is too small to be resolved here."]}, "run_times": {"this_property": ["r²SCAN+SOC single point with band energies (9 atoms, 80 k-points, with a search for the band edges over many further k-points): 27 s on 16 vCPUs (Intel Xeon)."]}}